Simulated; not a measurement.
{"formula": "CsHgSbCl6", "space_group": "P312", "property": "refractive index and optical absorption", "method": {"name": "r²SCAN+rVV10 by independent particles, moved to HSE06's gap, without excitons, local fields, phonons or spin–orbit coupling", "program": "dft", "known_error": "In our tests on 54 crystals with direct gaps over 1.2 eV, it missed the refractive index measured below the gap by 3% on average, while Abbe numbers were about a quarter too high, and absorption near the edge was often only half the measured."}, "notes": ["If p, d or f levels of Hg and Sb form a band edge, spin–orbit coupling mixes them, which can brighten a weak or forbidden transition, though not one that parity forbids, and can shrink the spread between polarisations.", "The onsets share the error of HSE06's gap. In our tests on 31 oxides and halides of Zn, Cd, Ga, In, Ge, Sn or Sb, HSE06's gap was nearly always narrower than the measured one, by 0.55 eV on average.", "The remaining notes are on the crystal's structure and ground state.", "The gap of a halide in r²SCAN+rVV10 is typically 25 to 35% too narrow, by our tests."], "caution": "Some of these results are doubtful; see the notes after them.", "values": {"refractive_index_at_long_wavelengths": 1.85, "electronic_permittivity": 3.43, "refractive_index_at_589_nm": 1.92, "refractive_index_at_589_nm_by_polarisation": {"across c": 1.92, "along c": 1.9}, "birefringence_at_long_wavelengths": 0.016, "birefringence_at_589_nm": 0.021, "abbe_number": 19, "onset_of_direct_absorption_at_1_per_μm_eV": 3.71, "onset_above_band_gap_eV": 0.23, "onset_of_direct_absorption_at_10_per_μm_eV": 4.58, "direct_absorption_at_589_nm_per_μm": 0, "efficiency_of_an_ideal_solar_cell_0.5_μm_thick_by_direct_absorption_percent": 0.3}, "structure": {"cell": {"a": 6.931, "c": 7.56}, "sites": [["Cs", "1a", 0, 0, 0], ["Hg", "1d", "1/3", "2/3", 0.5], ["Sb", "1f", "2/3", "1/3", 0.5], ["Cl", "6l", 0.3765, 0.0013, 0.2951]], "relaxed_in": "r²SCAN+rVV10", "starting_structure": "a calculated one from the Alexandria database"}, "ground_state": {"method": "r²SCAN+rVV10", "program": "dft", "energy_above_hull_meV_per_atom": 76, "magnetic_order": "none"}, "notes_on_the_results": {"notes": ["Every transition is moved up by 0.73 eV, which makes the least direct gap 3.69 eV, as in HSE06. The band gap in HSE06 is 3.48 eV, and without phonons nothing is absorbed between the two.", "The transition across r²SCAN+rVV10's least direct gap, at Γ, is forbidden or nearly so: its Kane energy 2|p|²/m is under 0.01 eV. The first transition at that point whose mean Kane energy is 1 eV or more lies 1.32 eV higher.", "Some polarisation reaches 1 per μm at 3.70 eV, but from 3.84 to 4.49 eV none does, and only at 4.56 eV do they all. By axis, it is first reached at 3.70 eV across c and 4.56 eV along c. In between, the strongest absorption falls back to 0.00 per μm, at 3.99 eV.", "Up to 11 eV, the mean ε₂, smoothed by 0.1 eV, has 6 peaks, of which the lowest in energy and the most prominent are 7.8 at 4.9 eV, 2.6 at 5.6 eV, 6.4 at 6.9 eV and 3.1 at 9.5 eV.", "A weaker band lies below the main absorption, and the onset at 1 per μm may be either's."]}, "run_times": {"this_property": ["HSE06 single point with band energies (9 atoms, 48 k-points, bands at 4 k-points): 28 s on 16 vCPUs (Intel Xeon).", "r²SCAN+rVV10 single point with independent-particle optics (9 atoms, 4×4×4 k-mesh, 97 bands, k·p interpolation between the k-points): 50 s on 4 vCPUs (Intel Xeon).", "r²SCAN+rVV10 single point with independent-particle optics (9 atoms, 4×4×4 k-mesh, 1 k-point for the optics, 22 empty bands): 39 s on 4 vCPUs (Intel Xeon).", "Together these used 13 vCPU-minutes."]}}